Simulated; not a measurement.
{"formula": "CoNi14Pd", "space_group": "Amm2", "property": "relaxed structure and formation energy", "method": {"name": "r²SCAN", "program": "dft", "known_error": "On magnetic metals in our tests, it missed measured formation enthalpies by 0.08 eV per atom and volumes by 2% on average. Its competing phases and elements may have used any of our builds. Put on one zero, their energies agreed within 0.13 meV per atom in nine of ten, but about one magnetic run in fifty ended in another state."}, "notes": ["A learned potential took the relaxation's first steps, and DFT finished it. No distortion of lower symmetry was looked for, except any that an order of spins or orbitals brings, so the crystal may be unstable against one.", "The hull is built from a list of measured and predicted phases of these elements, in the same method. Most of those were relaxed by a learned potential and then loosely by DFT, which in a few left the potential's cell as it was.", "In our tests the cohesive energies of 22 transition metals missed by 0.4 eV per atom on average, and a compound carries its elements' errors in proportion.", "The states at the Fermi level are averaged over about 0.1 eV.", "A label such as Ni1 counts that element's sites, in the structure's order.", "The formation energy is relative to ferromagnetic fcc Co (lower in r²SCAN than its usual form), ferromagnetic fcc Ni and fcc Pd (ferromagnetic in r²SCAN, unlike the real metal; the moments lower that metal by about 10 meV per Pd atom).", "Our list of phases has no other structure of this formula, so none was compared.", "r²SCAN puts the magnetic metals Cr, Fe and Co too low in energy beside many of their compounds, so one that has been made can seem unstable, most of all where that element is among its competing phases. In our tests, the formation energies of CoSb, Co₂P, Zr₂Co, HfCo₂, FeGe, FeSi and Cr₃Si lay about 0.1 to 0.2 eV per atom above measured ones, but those of Pt's alloys with Cr or Fe (CrPt₃, FePt, FePt₃ and Fe₃Pt) lay about as far below.", "r²SCAN can give a metal moments that are too large, or that the real one lacks, and can choose the wrong order."], "values": {"formation_energy_eV_per_atom": 0.038, "energy_above_hull_meV_per_atom": 44, "cohesive_energy_eV_per_atom": 4.59, "band_gap_eV": 0.0, "states_at_fermi_level_per_eV_per_atom": 1.16, "unenhanced_sommerfeld_coefficient_mJ_per_K2_per_mol_of_atoms": 2.74, "density_g_per_cm3": 9.4, "volume_Å3_per_atom": 10.89, "magnetic_order": "ferromagnetic", "kind_of_order_is_decided_in_this_method": true, "net_moment_μB_per_formula_unit": 12.57, "dimensions_of_bonding": 3, "is_polar": true, "nearest_neighbours_Å": {"Ni–Ni": 2.44, "Co–Ni": 2.47, "Ni–Pd": 2.49}, "neighbours": {"Co": "10 Ni at 2.47 to 2.51 Å and 2 Pd at 2.49 Å [anticuboctahedron]", "Ni1, Ni2 and Ni6": "12 Ni at 2.44 to 2.50 Å [anticuboctahedron]", "Ni3": "11 Ni (2 at 2.48, 6 at 2.49 and 3 at 2.50 Å) and 1 Co at 2.48 Å [cuboctahedron]", "Ni4": "11 Ni at 2.44 to 2.52 Å and 1 Pd at 2.54 Å [cuboctahedron]", "Ni5": "2 Co at 2.47 and 2.50 Å, 8 Ni at 2.48 to 2.52 Å and 2 Pd at 2.49 Å [anticuboctahedron]", "Ni7": "10 Ni at 2.45 to 2.54 Å, 1 Co at 2.51 Å and 1 Pd at 2.53 Å [cuboctahedron]", "Pd": "10 Ni (4 at 2.49, 4 at 2.53 and 2 at 2.54 Å) and 2 Co at 2.49 Å [anticuboctahedron]"}, "lowest_mixture_of_other_formulas": [{"formula": "CoNi8", "space_group": "I4/mmm", "share_of_atoms": 0.562, "formation_energy_eV_per_atom": -0.007, "structure_is_from": "Alexandria"}, {"formula": "Ni", "share_of_atoms": 0.354}, {"formula": "NiPd3", "space_group": "P4/mmm", "share_of_atoms": 0.083, "formation_energy_eV_per_atom": -0.023, "structure_is_by_analogy": true}], "energy_above_that_mixture_meV_per_atom": 44}, "structure": {"cell": {"a": 8.132, "b": 4.984, "c": 8.603}, "sites": [["Co", "2a", 0, 0, 0], ["Ni", "2b", 0.5, 0, 0.1648], ["Ni", "2b", 0.5, 0, 0.6651], ["Ni", "4c", 0.2488, 0, 0.8323], ["Ni", "4c", 0.2559, 0, 0.3294], ["Ni", "4d", 0, 0.2489, 0.2481], ["Ni", "4e", 0.5, 0.2489, 0.9145], ["Ni", "8f", 0.2545, 0.2455, 0.0825], ["Pd", "2a", 0, 0, 0.4984]], "relaxed_in": "r²SCAN", "before_relaxation": {"source": "a calculated one from the Alexandria database", "space_group": "Amm2", "cell": {"a": 8.202, "b": 5.034, "c": 8.707}, "sites": [["Co", "2a", 0, 0, 0], ["Ni", "2b", 0.5, 0, 0.1652], ["Ni", "2b", 0.5, 0, 0.666], ["Ni", "4c", 0.2485, 0, 0.8329], ["Ni", "4c", 0.256, 0, 0.3301], ["Ni", "4d", 0, 0.2492, 0.2484], ["Ni", "4e", 0.5, 0.249, 0.9152], ["Ni", "8f", 0.2544, 0.2459, 0.0832], ["Pd", "2a", 0, 0, 0.4988]]}}, "run_times": {"relaxation_and_ground_state": ["The learned potential PET-OMat, first guess at the structure, which DFT may not use (16 atoms): 11 s on 4 vCPUs (AMD EPYC).", "r²SCAN single point, 2 runs (16 atoms): 40 s (180 k-points, light settings) and 2.2 min (48 k-points, spin-polarised) on 4 vCPUs (Intel Xeon).", "r²SCAN single point, 52 runs (spin-polarised): from 12 s (16 atoms, 180 k-points, light settings) to 4.8 min (16 atoms, 1,200 k-points) on 16 vCPUs, summing to 48 min.", "r²SCAN relaxation, 3 runs (spin-polarised): from 87 s (16 atoms, 256 k-points, 4 steps) to 5.4 min (32 atoms, 128 k-points, 7 steps) on 16 vCPUs (Intel Xeon), summing to 11 min.", "r²SCAN single point, with its SCF unconverged, 2 runs (32 atoms, 90 k-points, spin-polarised, light settings): 5.9 to 7.0 min each on 16 vCPUs (AMD EPYC).", "r²SCAN single point, 2 runs (32 atoms, 90 k-points, spin-polarised, light settings): 14 to 20 min each on 32 vCPUs (Intel Xeon).", "r²SCAN single point with band energies (16 atoms, 1,200 k-points, bands at 219 k-points, spin-polarised): 5.8 min on 16 vCPUs (Intel Xeon).", "Together these used 39 vCPU-hours."]}}